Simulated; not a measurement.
{"formula": "Pd5Sn3", "space_group": "Cmmm", "property": "plasma frequency and Fermi velocity", "method": {"name": "r²SCAN", "program": "The DFT code and BoltzTraP2 26.3.1", "known_error": "In our tests on 28 metals, its plasma frequencies missed the measured ones by 13% in the median and were mostly too high, most of all in the magnets Fe and FeSn, at 1.7 and 2.6 times the measured."}, "notes": ["BoltzTraP2 interpolated the bands from 625 irreducible k-points. The sums over the Fermi surface are at 300 K, without spin–orbit coupling. The plasma frequency is Drude's, unscreened. All electrons are taken to have one mean free path λ, which isn't calculated. Correlations that make electrons heavier are left out."], "caution": "The crystal's structure or ground state is in some doubt; see the notes after the results.", "structure": {"cell": {"a": 7.281, "b": 8.64, "c": 4.356}, "sites": [["Pd", "2a", 0, 0, 0], ["Pd", "4e", 0.25, 0.25, 0], ["Pd", "4h", 0.2964, 0, 0.5], ["Sn", "2b", 0.5, 0, 0], ["Sn", "4j", 0, 0.2024, 0.5]], "relaxed_in": "r²SCAN", "starting_structure": "a calculated one from the Alexandria database"}, "values": {"plasma_frequency_eV": 5.53, "rms_fermi_velocity_1e5_m_per_s": 7.7, "resistivity_times_mean_free_path_1e-16_ohm_m2": 12.9, "lowest_plasma_frequency_eV": 4.83, "highest_plasma_frequency_eV": 6.41, "resistivity_times_mean_free_path_along_best_axis_1e-16_ohm_m2": 9.72, "resistivity_times_mean_free_path_along_worst_axis_1e-16_ohm_m2": 17.8}, "ground_state": {"method": "r²SCAN", "program": "dft", "energy_above_hull_meV_per_atom": 65, "magnetic_order": "none"}, "notes_on_the_results": {"notes": ["The plasma frequency is 6.41 eV along c, 5.24 along b and 4.83 along a, with a root mean square of 5.53. On their own k-mesh, these sums have 0.34 states per eV and atom at the Fermi level.", "The resistivity times λ is 9.72 × 10⁻¹⁶ Ω m² along c, 13.6 along b and 17.8 along a, with a harmonic mean of 12.9.", "The remaining notes are on the crystal's structure and ground state.", "The crystal lies 65 meV per atom above another structure of this formula, one built by analogy with a form of Pd₅Pb₃, in space group C2/c."]}, "run_times": {"this_property": ["r²SCAN single point with band energies (8 atoms, 336 k-points, bands at 97 k-points): 26 s on 4 vCPUs (Intel Xeon).", "r²SCAN single point with band energies, 4 runs (8 atoms, 336 k-points): from 10 s to 19 s (both of those: bands at 320 k-points) on 16 vCPUs, summing to 56 s.", "BoltzTraP2, band interpolation and Boltzmann transport, 3 runs (8 atoms): from 7 s (5 bands, 250 irreducible k-points) to 10 s (4 bands, 625 irreducible k-points) on 4 vCPUs (AMD EPYC), summing to 25 s.", "Together these used 18 vCPU-minutes."]}}